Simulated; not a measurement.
{"formula": "Sc5In2", "space_group": "R-3m", "property": "a calculation that gave no result", "of": {"calculation": "magnetocrystalline anisotropy", "settings": {"functional": "r2SCAN", "self-consistent": false}}, "method": {"name": "magnetocrystalline anisotropy, for the crystal as relaxed in r²SCAN", "program": "dft"}, "caution": "The crystal's structure or ground state is in some doubt; see the notes after the results.", "structure": {"cell": {"a": 5.019, "c": 22.367}, "sites": [["Sc", "3a", 0, 0, 0], ["Sc", "6c", 0, 0, 0.1505], ["Sc", "6c", 0, 0, 0.4275], ["In", "6c", 0, 0, 0.2817]], "relaxed_in": "r²SCAN", "starting_structure": "a calculated one from the Alexandria database"}, "ground_state": {"method": "r²SCAN", "program": "dft", "energy_above_hull_meV_per_atom": 79, "magnetic_order": "ferromagnetic", "kind_of_order_is_decided_in_this_method": false}, "notes_on_the_results": {"notes": ["The anisotropy is not settled, since the spins' response to spin–orbit coupling could not be solved.", "The remaining notes are on the crystal's structure and ground state.", "The magnetic order is undecided, since the lowest states are too close to rank with confidence. DFT often gives a metal weak moments that the real one lacks, so this one's may not be real."]}, "run_times": {"this_calculation": ["r²SCAN single point with force-theorem magnetic anisotropy, stopped by an error (7 atoms, 256 k-points, spin-polarised): 17 s on 16 vCPUs (Intel Xeon)."]}}